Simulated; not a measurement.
{"conductor": "MoSi2 (C11b)", "boundary": "(112)[1-10] symmetric tilt boundary", "disorientation_deg": 60, "guest": "Ag in place of Mo", "series": ["The resistance that guests add to the (112)[1-10] symmetric tilt boundary of MoSi2 (C11b)", "The resistance that Ag adds to conductors' grain boundaries"], "method": "Landauer transmission at zero bias between two semi-infinite perfect crystals, from plane-wave PAW DFT in our DFT code, in r²SCAN, PBEsol and LAK (the meta-GGA of Lebeda, Aschebrock and Kümmel), all on one structure. The junction's potential comes from a slab of 107 atoms, with about 25 Å or more of each crystal, k-points that span 38 Å or more, a Gaussian smearing of 0.1 eV and no search for lower electronic states. The program then solved that slab again with Fermi–Dirac occupations at 300 K, on k-points that it chose for an error of 1% in the resistance (676 inequivalent ones in r²SCAN, where the table of runs counts the first run's). Each crystal's potential comes from a bulk run of its own. The plane waves fade out smoothly around 450 eV in r²SCAN, 330 eV in PBEsol and 570 eV in LAK. The conductance per area, G, is averaged over the electrons' energies at 300 K, with the atoms at rest, and is summed over 1,759 inequivalent k-points in r²SCAN, which the program refined. With G₁ and G₂ the perfect crystals' ballistic conductances, the specific resistance is 1/G − (1/G₁ + 1/G₂)/2, a formula that takes the arriving electrons' directions to be randomised. 1 fΩ m² is 10⁻¹⁵ Ω m². Those sizes and methods are of the cell with 4.89 guests per nm². The clean boundary has the same cutoffs, in its own repeat.", "structure_found_by": "The clean boundary is flat, ordered and at 0 K. 1,605 trials on interatomic potentials, ranked by the learned potential PET-MAD, proposed its forms, at the crystal's own composition. r²SCAN relaxed the best in a periodic bicrystal, whose boundaries are about 14 Å apart, and this is the lowest that ended soundly, or the simplest that ties with it. It was then set between two perfect crystals at r²SCAN's lattice, which were held at the offset of that bicrystal's grains, and r²SCAN relaxed the 21 Å between them again, in a slab with about 7 Å or more of each. At 1.22 guests per nm², a learned potential proposed the guest's sites, r²SCAN relaxed 2 of them, and the lowest sound one was taken. Each denser cell starts from that site in a smaller repeat, with no new search, so it needn't be the lowest form at its coverage, and whether it would form wasn't calculated. Every cell was relaxed as a bicrystal with guests at one of its two boundaries, whose grains could part and slide, and then between perfect crystals as the clean one was. The guests are an ordered array, and not a random one. The dilute guest had no moment over 0.1 μB, so no cell has spin.", "tests": "On 15 ordered grain boundaries in 11 conductors, 25 Å of each crystal in the slab changed the resistance by at most 0.5%. Relaxing a region about 10 Å thicker around each of those boundaries changed its resistance by at most 2%. As a second code, SIESTA with TBtrans repeated 200 of our smaller ordered boundaries in PBEsol, on the same structures and by the same formula. Of those, 95 had a guest, and 183 were drawn at random. It gave no result on 2 more. Our DFT code's whole resistance differed from SIESTA's by a median 1.3%, and by at most 20%. In seven null tests, in which the guest was the host's own atom in a shaken supercell, the resistance came within 1.5% of the clean boundary's, and our margin for a real change is twice that. Without the refined run, what the guests add in the main method moved by a median 0.2% of the clean boundary's resistance, and by at most 3%, in 51 cells of 19 cases. A null test at copper's coherent twin was then 3.6% off, so without that run the margin is 7% at a boundary that reflects under a tenth. None of those 51 cells was of this crystal.", "lab_check": "We found no usable measurement of what a known amount of an impurity adds to a boundary's resistance. On elemental metals' clean boundaries this method missed its lab check, as in earlier studies, since real polycrystals resisted up to several times as much.", "the_dilute_site": {"about": "In r²SCAN, PBEsol and RPBE, on r²SCAN's structures, scaled to each method's lattice, at a fixed length and at 0 K. A negative energy favours the boundary over the guest's lowest such site in the bulk. That form was also relaxed in a larger cell, of 432 sites, and these energies count from there. In 20 tests, twice the area moved such an energy by about 0.04 eV on average (3 to 6% of the mean size), and by 0.2 eV at most. The lab check above isn't of these energies.", "sort": "in place of Mo", "distance_from_the_boundary's_plane_A": 0.0, "segregation_energy_eV": {"r²SCAN": -0.86, "PBEsol": -0.74, "RPBE": -0.82}}, "by_coverage": [{"guests_per_nm2": 1.22, "guests'_spacing_along_their_rows_and_between_those_A": [9.1, 9.1], "doubts": ["Some of these results are doubtful; see the notes after them."], "results": {"r²SCAN": {"specific_resistance_fOhm_m2": 10.8, "conductance_per_fOhm_m2": 0.05403, "perfect_crystal's_ballistic_conductance_per_fOhm_m2": 0.13, "percent_of_channels_reflected": 58.4, "program's_estimate_of_the_k_sum's_error_in_the_conductance_percent": 0.8}, "PBEsol": {"specific_resistance_fOhm_m2": 9.92, "conductance_per_fOhm_m2": 0.05934, "perfect_crystal's_ballistic_conductance_per_fOhm_m2": 0.144, "percent_of_channels_reflected": 58.9, "program's_estimate_of_the_k_sum's_error_in_the_conductance_percent": 1.0}, "LAK": {"specific_resistance_fOhm_m2": 12.1, "conductance_per_fOhm_m2": 0.04825, "perfect_crystal's_ballistic_conductance_per_fOhm_m2": 0.116, "percent_of_channels_reflected": 58.5, "program's_estimate_of_the_k_sum's_error_in_the_conductance_percent": 0.7}}, "clean_boundary's_specific_resistance_fOhm_m2": {"r²SCAN": 14.8, "PBEsol": 13.7, "LAK": 16.4}, "added_resistance_fOhm_m2": {"r²SCAN": -4.0, "PBEsol": -3.8, "LAK": -4.3}, "added_as_percent_of_the_clean": {"r²SCAN": -27, "PBEsol": -28, "LAK": -26}, "agreement": "All 3 methods with a value have it lower the resistance, by 26% to 28%.", "in_r²SCAN": {"guest's_neighbours_within_1.25_times_its_shortest_bonds_A": {"Si": [2.6, 2.6, 2.83, 2.83, 2.84, 2.84, 2.84, 2.84, 2.85, 2.85]}, "widening_over_the_clean_boundary_A": 0.07, "grains'_slide_from_the_start_A": 0.0, "largest_change_in_a_distance_under_3.5_A_from_the_start_A": 0.01, "guest's_Bader_charge_e": -0.1}, "notes_on_the_results": {"doubts": ["In r²SCAN and PBEsol and LAK this cell or the clean one lacks the second, refined self-consistent run, so their difference is less sure.", "That matters more in this crystal. ", "In the transmission's longer slab r²SCAN leaves a force of 0.11 eV/Å on a relaxed atom.", "In r²SCAN, PBEsol and LAK: a crystal has few channels. "]}}, {"guests_per_nm2": 2.44, "guests'_spacing_along_their_rows_and_between_those_A": [6.4, 6.4], "doubts": ["Some of these results are doubtful; see the notes after them."], "results": {"r²SCAN": {"specific_resistance_fOhm_m2": 11.9, "conductance_per_fOhm_m2": 0.05108, "perfect_crystal's_ballistic_conductance_per_fOhm_m2": 0.13, "percent_of_channels_reflected": 60.7, "program's_estimate_of_the_k_sum's_error_in_the_conductance_percent": 1.0}, "PBEsol": {"specific_resistance_fOhm_m2": 10.2, "conductance_per_fOhm_m2": 0.05837, "perfect_crystal's_ballistic_conductance_per_fOhm_m2": 0.144, "percent_of_channels_reflected": 59.6, "program's_estimate_of_the_k_sum's_error_in_the_conductance_percent": 1.0}, "LAK": {"specific_resistance_fOhm_m2": 14.3, "conductance_per_fOhm_m2": 0.04367, "perfect_crystal's_ballistic_conductance_per_fOhm_m2": 0.116, "percent_of_channels_reflected": 62.4, "program's_estimate_of_the_k_sum's_error_in_the_conductance_percent": 1.0}}, "clean_boundary's_specific_resistance_fOhm_m2": {"r²SCAN": 14.8, "PBEsol": 13.7, "LAK": 16.4}, "added_resistance_fOhm_m2": {"r²SCAN": -3.0, "PBEsol": -3.5, "LAK": -2.1}, "added_as_percent_of_the_clean": {"r²SCAN": -20, "PBEsol": -26, "LAK": -13}, "agreement": "All 3 methods with a value have it lower the resistance, by 13% to 26%.", "in_r²SCAN": {"guest's_neighbours_within_1.25_times_its_shortest_bonds_A": {"Si": [2.61, 2.61, 2.85, 2.85, 2.87, 2.87, 2.87, 2.87, 2.87, 2.87]}, "widening_over_the_clean_boundary_A": 0.16, "grains'_slide_from_the_start_A": 0.01, "largest_change_in_a_distance_under_3.5_A_from_the_start_A": 0.1, "guest's_Bader_charge_e": -0.07}, "notes_on_the_results": {"doubts": ["The methods differ by more than twofold on what the guest adds, so its size is unsettled.", "In r²SCAN and PBEsol and LAK this cell or the clean one lacks the second, refined self-consistent run, so their difference is less sure.", "That matters more in this crystal. ", "In the transmission's longer slab r²SCAN leaves a force of 0.10 eV/Å on a relaxed atom.", "In r²SCAN, PBEsol and LAK: a crystal has few channels. "]}}, {"guests_per_nm2": 4.89, "guests'_spacing_along_their_rows_and_between_those_A": [4.5, 4.5], "doubts": ["Some of these results are doubtful; see the notes after them."], "results": {"r²SCAN": {"specific_resistance_fOhm_m2": 52.5, "conductance_per_fOhm_m2": 0.01662, "perfect_crystal's_ballistic_conductance_per_fOhm_m2": 0.13, "percent_of_channels_reflected": 87.2, "program's_estimate_of_the_k_sum's_error_in_the_conductance_percent": 0.9}, "PBEsol": {"specific_resistance_fOhm_m2": 45.0, "conductance_per_fOhm_m2": 0.01928, "perfect_crystal's_ballistic_conductance_per_fOhm_m2": 0.144, "percent_of_channels_reflected": 86.7, "program's_estimate_of_the_k_sum's_error_in_the_conductance_percent": 0.8}, "LAK": {"specific_resistance_fOhm_m2": 62.0, "conductance_per_fOhm_m2": 0.01417, "perfect_crystal's_ballistic_conductance_per_fOhm_m2": 0.116, "percent_of_channels_reflected": 87.8, "program's_estimate_of_the_k_sum's_error_in_the_conductance_percent": 0.9}}, "clean_boundary's_specific_resistance_fOhm_m2": {"r²SCAN": 14.8, "PBEsol": 13.6, "LAK": 16.3}, "added_resistance_fOhm_m2": {"r²SCAN": 37.7, "PBEsol": 31.4, "LAK": 45.7}, "added_as_percent_of_the_clean": {"r²SCAN": 255, "PBEsol": 230, "LAK": 280}, "agreement": "All 3 methods with a value have it raise the resistance, by 230% to 280%.", "in_r²SCAN": {"guest's_neighbours_within_1.25_times_its_shortest_bonds_A": {"Si": [2.54, 2.71, 2.72, 2.73, 2.75, 2.81, 2.82], "Mo": [3.05, 3.23, 3.26]}, "widening_over_the_clean_boundary_A": 0.47, "grains'_slide_from_the_start_A": 1.27, "largest_change_in_a_distance_under_3.5_A_from_the_start_A": 1.05, "guest's_Bader_charge_e": -0.12}, "notes_on_the_results": {"doubts": ["From its start at the searched site the grains slid by 1.3 Å, and neighbours' distances changed by up to 1.1 Å. So the boundary has changed its form, and the added resistance includes that.", "In the transmission's longer slab r²SCAN leaves a force of 0.11 eV/Å on a relaxed atom.", "In r²SCAN, PBEsol and LAK: a crystal has few channels. "]}}], "the_boundary": {"about": "In r²SCAN, for the clean boundary in the periodic bicrystal. A bond joins unlike atoms within 3.28 Å. An atom is disturbed if its neighbours lie, as a root mean square, over a tenth of the shortest bond from their places in either grain.", "lattice_constants_A": [3.202, 3.202, 7.818], "energy_J_m2": 1.623, "excess_volume_A3_per_A2": 0.39, "repeat's_area_A2": 20.5, "the_boundary's_plane_is": "a mirror", "disturbed_atoms_per_nm2": 34.2, "net_bonds_missing_per_nm2": 9.8, "shortest_distances_A": {"bicrystal": {"Mo–Mo": 3.16, "Mo–Si": 2.44, "Si–Si": 2.26}, "bulk": {"Mo–Mo": 3.2, "Mo–Si": 2.6, "Si–Si": 2.58}}}, "structure_at_4.89_guests_per_nm2": {"guest's_place_among_the_atoms_between_counted_from_0": 15, "repeat_in_the_plane_A": [[4.528, 0.0, 0.0], [0.0, 4.5174, 0.0]], "lower_crystal": {"fills_the_heights_below_A": 3.794, "vectors_A": [[0.0, 4.5174, 0.0], [-4.528, 0.0, 0.0], [2.264, 1.1347, 1.9591]], "atoms_A": [["Mo", 1.103, 7.347, 4.117], ["Si", 1.103, 5.078, 5.431], ["Si", 1.103, 2.85, 6.721]]}, "atoms_between_A": [["Mo", 1.103, 2.826, 4.118], ["Si", 3.367, 1.71, 4.756], ["Si", 1.103, 0.557, 5.434], ["Mo", 3.367, 3.957, 6.077], ["Si", 1.104, 2.844, 6.724], ["Si", 3.368, 1.686, 7.389], ["Mo", 1.104, 0.574, 8.029], ["Si", 3.368, 3.979, 8.676], ["Si", 1.106, 2.83, 9.367], ["Mo", 3.369, 1.699, 10.004], ["Si", 1.1, 0.58, 10.648], ["Si", 3.371, 3.948, 11.297], ["Mo", 1.103, 2.847, 11.899], ["Si", 3.37, 1.726, 12.573], ["Si", 1.108, 0.612, 13.237], ["Ag", 3.349, 3.814, 14.013], ["Si", 0.544, 0.908, 15.548], ["Si", 2.31, 2.361, 16.081], ["Mo", 4.498, 3.302, 16.796], ["Si", 2.235, 4.501, 17.299], ["Si", 4.466, 1.07, 18.058], ["Mo", 2.21, 2.217, 18.7], ["Si", 4.465, 3.336, 19.324], ["Si", 2.203, 4.494, 19.978], ["Mo", 4.473, 1.083, 20.663], ["Si", 2.209, 2.205, 21.286], ["Si", 4.473, 3.357, 21.957], ["Mo", 2.209, 4.474, 22.61], ["Si", 4.473, 1.074, 23.248], ["Si", 2.209, 2.226, 23.92], ["Mo", 4.474, 3.344, 24.569]], "upper_crystal": {"fills_the_heights_above_A": 24.887, "vectors_A": [[0.0, -4.5174, 0.0], [4.528, 0.0, 0.0], [-2.264, -1.1347, 1.9591]], "atoms_A": [["Mo", 2.21, -2.283, 18.687], ["Si", 2.21, -0.015, 20.0], ["Si", 2.21, 2.214, 21.291]]}}, "run_times": ["r²SCAN relaxation between two leads, in our DFT code (53 atoms): 12 s on one H200.", "r²SCAN relaxation of a bicrystal and its third vector, in our DFT code, 2 runs (84 to 168 atoms): 64 to 108 s each on 32 vCPUs (Intel Xeon).", "r²SCAN relaxation of a bicrystal and its third vector, in our DFT code, 2 runs (84 to 168 atoms): 9 to 12 s each on one H200.", "r²SCAN relaxation between two leads, in our DFT code, 3 runs (53 to 212 atoms): 77 to 655 s each on 32 vCPUs (AMD EPYC, Intel Xeon).", "r²SCAN transmission in our DFT code, 2 runs (107 to 428 atoms): 733 to 936 s each on one H100.", "PBEsol transmission in our DFT code, 3 runs (107 to 428 atoms): 96 to 561 s each on one H100.", "LAK transmission in our DFT code, 2 runs (107 to 428 atoms): 1,500 to 1,981 s each on one H100.", "r²SCAN transmission in our DFT code, 2 runs (107 to 214 atoms): 742 to 13,581 s each on 32 vCPUs (Intel Xeon).", "PBEsol transmission in our DFT code, 2 runs (107 to 214 atoms): 212 to 5,611 s each on 32 vCPUs (AMD EPYC, AMD EPYC 9755).", "LAK transmission in our DFT code, 2 runs (107 to 214 atoms): 1,507 to 10,874 s each on 32 vCPUs (Intel Xeon).", "r²SCAN relaxation of a bicrystal and its third vector, in our DFT code, 2 runs (42 atoms): 14 to 79 s each on 16 vCPUs (AMD EPYC).", "r²SCAN transmission in our DFT code (107 atoms): 157 s on one H200.", "LAK transmission in our DFT code (107 atoms): 167 s on one H200."]}